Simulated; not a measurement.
{"formula": "Ag3Sn4", "space_group": "C2/m", "property": "relaxed structure and formation energy", "method": {"name": "r²SCAN", "program": "dft", "known_error": "On alloys and other crystals with few anions or none in our tests, it missed measured formation enthalpies by 0.05 eV per atom and volumes by 1.5% on average. Its competing phases and elements may have used any of our builds. Put on one zero, their energies agreed within 0.13 meV per atom in nine of ten, but about one magnetic run in fifty ended in another state."}, "notes": ["A learned potential took the relaxation's first steps, and DFT finished it. No distortion of lower symmetry was looked for, except any that an order of spins or orbitals brings, so the crystal may be unstable against one.", "The values with spin–orbit coupling rest on a further run, with no atom moved. All the others leave it out.", "The hull is built from a list of measured and predicted phases of these elements, in the same method. Most of those were relaxed by a learned potential and then loosely by DFT, which in a few left the potential's cell as it was.", "In our tests the cohesive energies of 22 transition metals missed by 0.4 eV per atom on average, and a compound carries its elements' errors in proportion.", "The states at the Fermi level are averaged over about 0.1 eV.", "A label such as Ag1 counts that element's sites, in the structure's order.", "The formation energy is relative to fcc Ag and grey Sn.", "r²SCAN puts grey tin, the reference for Sn, about 0.1 eV per atom too far below white tin, the metal (against the real difference in Mehl et al., arXiv:2010.07168). So a metal's formation energy can be about 0.1 eV too high for each Sn atom, as our fit to measured intermetallics also finds, with a wide scatter. That changes its energy above the hull only where elemental Sn is a competing phase."], "structure": {"cell": {"a": 7.772, "b": 4.545, "c": 9.907, "beta": 105.33}, "sites": [["Ag", "2a", 0, 0, 0], ["Ag", "4i", 0.0952, 0, 0.2896], ["Sn", "4i", 0.2012, 0, 0.5952], ["Sn", "4i", 0.3801, 0, 0.1353]], "relaxed_in": "r²SCAN", "before_relaxation": {"source": "a calculated one from the Alexandria database", "space_group": "C2/m", "cell": {"a": 7.965, "b": 4.537, "c": 10.027, "beta": 106.73}, "sites": [["Ag", "2a", 0, 0, 0], ["Ag", "4i", 0.0958, 0, 0.291], ["Sn", "4i", 0.1976, 0, 0.5984], ["Sn", "4i", 0.3777, 0, 0.1371]]}}, "values": {"formation_energy_eV_per_atom": 0.112, "energy_above_hull_meV_per_atom": 112, "cohesive_energy_eV_per_atom": 2.98, "band_gap_eV": 0.0, "states_at_fermi_level_per_eV_per_atom": 0.41, "unenhanced_sommerfeld_coefficient_mJ_per_K2_per_mol_of_atoms": 0.96, "density_g_per_cm3": 7.86, "volume_Å3_per_atom": 24.11, "magnetic_order": "none", "formation_energy_with_spin_orbit_eV_per_atom": 0.114, "band_gap_with_spin_orbit_eV": 0.0, "states_at_fermi_level_with_spin_orbit_per_eV_per_atom": 0.4, "dimensions_of_bonding": 3, "is_polar": false, "nearest_neighbours_Å": {"Ag–Ag": 2.77, "Ag–Sn": 2.83}, "neighbours": {"Ag1": "2 Ag at 2.77 Å and 6 Sn (2 at 2.90 and 4 at 2.91 Å)", "Ag2": "1 Ag at 2.77 Å and 7 Sn at 2.83 to 3.01 Å", "Sn1": "4 Ag (3 at 2.83 and 1 at 2.92 Å) and 6 Sn (3 at 3.17 to 3.20 and 3 at 3.62 to 3.69 Å)", "Sn2": "6 Ag at 2.90 to 3.01 Å and 6 Sn at 3.62 to 3.69 Å"}, "lowest_mixture_of_other_formulas": [{"formula": "Sn", "share_of_atoms": 0.571}, {"formula": "Ag", "share_of_atoms": 0.429}], "energy_above_that_mixture_meV_per_atom": 112}, "notes_on_the_results": {"notes": ["The crystal's structure is within 0.1 Å of space group R-3m.", "Another structure of this formula, one from Alexandria in space group C2/m, lies 5 meV per atom below the crystal, which counts as a tie, and its volume is about 3% smaller.", "No lower state came from starting with parallel spins."]}, "run_times": {"relaxation_and_ground_state": ["The learned potential PET-MAD, first guess at the structure, which DFT may not use (7 atoms): 12 s on 4 vCPUs (AMD EPYC).", "r²SCAN single point, 4 runs (7 atoms): from 14 s (192 k-points, light settings) to 27 s (192 k-points, spin-polarised, light settings) on 4 vCPUs (Intel Xeon), summing to 77 s.", "r²SCAN relaxation, 2 runs (7 atoms): 14 s (540 k-points, 7 steps) and 15 s (240 k-points, 8 steps) on 16 vCPUs.", "r²SCAN single point with band energies (7 atoms, 288 k-points, bands at 365 k-points): 10 s on 16 vCPUs (AMD EPYC).", "r²SCAN single point with density of states (7 atoms, 120 k-points, 960-point k-mesh for the density of states): 29 s on 16 vCPUs (Intel Xeon).", "r²SCAN+SOC single point with density of states (7 atoms, 120 k-points, 960-point k-mesh for the density of states): 52 s on 16 vCPUs (Intel Xeon).", "Together these used 38 vCPU-minutes."]}}